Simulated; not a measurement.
{"formula": "MgV(CO3)2", "space_group": "R-3", "property": "orbital make-up of the electronic states", "method": {"name": "r²SCAN+U (U = 1 eV on V), with Löwdin's projections of the states", "program": "our DFT code", "known_error": "In our tests on eleven compounds of Cr to Ni, VASP's U, which acts on other orbitals than our DFT code's, gave the d states 1 to 9 points more of the valence edge, in one made the lowest empty state another band's, and moved the d states' centre up by up to 0.4 eV and the anion's p down by up to 0.6 in the five where those were compared, while another choice of orbitals often changes a share by 10 to 60% of itself."}, "notes": ["Our DFT code projects the states on free atoms' orbitals, made orthogonal by Löwdin's method, and our own script averages over energy, so counts and shares are approximate.", "A shell's centre is the mean energy of the middle 80% of its filled states, over all its element's atoms, and its marks are the means around their 10% and 90% points. Its count includes its share of the bonds, so a formally empty shell has one too.", "What a shell has below the lowest energy that is counted, as in the 2s bands of N, O and F, is left out, so its count can be short.", "Energies are from the valence-band top, and states are counted down to −12 eV. A shell may have gaps between its marks, so its centre is a mean and needn't be a level. Weight in a distant band can pull a mark far out, and the centre too.", "The U lowers the filled states of the shell that it acts on and raises the empty ones, so these figures depend on its size.", "The shares of the highest filled and the lowest empty state are means over any states that are degenerate with them. Those within 0.3 eV can differ, since a flatter band nearby can outweigh that state.", "The rest of the states lies in shells that aren't named, such as most elements' outer s, or in no orbital, as between the atoms. Most metals' empty p shells aren't projected on, so their neighbours' counts and shares take in part of that weight.", "The remaining notes are on the crystal's structure and ground state.", "In our tests on oxides, the gap in r²SCAN with a U missed measured ones by 0.5 eV on average, and was about as often too wide as too narrow.", "r²SCAN+U can choose the wrong magnetic order, or give one to a crystal that really has none."], "values": {"filled_shells": {"V 3d": {"electrons_per_atom": 3.5, "centre_eV": -0.73, "lower_mark_eV": -5.8, "upper_mark_eV": 0.0}, "C 2p": {"electrons_per_atom": 1.4, "centre_eV": -8.84, "lower_mark_eV": -9.6, "upper_mark_eV": -7.4}, "O 2p": {"electrons_per_atom": 4.9, "centre_eV": -6.03, "lower_mark_eV": -10.0, "upper_mark_eV": -3.4}}, "shares_within_0.3_eV_of_the_valence_band_top_percent": {"V 3d": 92, "O 2p": 6, "C 2p": 1, "the rest": 1}, "shares_within_0.3_eV_of_the_conduction_band_bottom_percent": {"C 2p": 43, "O 2p": 26, "V 3d": 24, "the rest": 6}, "shares_of_the_highest_filled_state_percent": {"V 3d": 90, "O 2p": 9, "the rest": 1}, "shares_of_the_lowest_empty_state_percent": {"C 2p": 38, "V 3d": 37, "O 2p": 22, "the rest": 4}}, "structure": {"cell": {"a": 4.689, "c": 15.048}, "sites": [["Mg", "3a", 0, 0, 0], ["V", "3b", 0, 0, 0.5], ["C", "6c", 0, 0, 0.2515], ["O", "18f", 0.0085, 0.2782, 0.7487]], "relaxed_in": "r²SCAN+U (U = 1 eV on V)", "starting_structure": "a calculated one from the Open Quantum Materials Database"}, "ground_state": {"method": "r²SCAN+U", "program": "our DFT code", "energy_above_hull_meV_per_atom": 15, "magnetic_order": "antiferromagnetic"}, "run_times": {"this_property": ["Our DFT code, r²SCAN+U single point with density of states (20 atoms, 120 k-points, 960-point k-mesh for the density of states, spin-polarised): 69 s on 16 vCPUs (AMD EPYC)."]}}